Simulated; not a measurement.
{"formula": "NaCdVO4", "space_group": "Cmcm", "property": "spin–orbit splittings at the band edges", "method": {"name": "r²SCAN with spin–orbit coupling", "program": "dft", "known_error": "In our tests on 11 semiconductors with no atom heavier than tellurium, r²SCAN's split-off energies were typically 5% under the measured ones (in Carrier and Wei, arXiv:cond-mat/0403409), while its gaps are usually too narrow, and its spin splittings have had only one test against measurement (Sakano et al., arXiv:1205.3005)."}, "notes": ["The bands, and so the gap, were made self-consistent with spin–orbit coupling, with no atom moved.", "The crystal has an inversion, which with time reversal keeps every level twofold, so no band's spins are split.", "Coordinates of k are in the reciprocal axes of the conventional cell.", "The remaining notes are on the crystal's structure and ground state.", "In a chromate or an alkali metal's vanadate, the gap in r²SCAN can be too wide, as four were by 15 to 23% in our tests."], "caution": "The crystal's structure or ground state is in some doubt; see the notes after the results.", "structure": {"cell": {"a": 5.828, "b": 9.129, "c": 7.034}, "sites": [["Na", "4c", 0, 0.3174, 0.25], ["Cd", "4a", 0, 0, 0], ["V", "4c", 0, 0.6498, 0.25], ["O", "8f", 0, 0.2423, 0.5562], ["O", "8g", 0.242, 0.5373, 0.25]], "relaxed_in": "r²SCAN", "starting_structure": "a calculated one from the Materials Project"}, "values": {"r²SCAN_gap_without_the_coupling_eV": 3.56, "r²SCAN_gap_with_the_coupling_eV": 3.56, "valence_top_at": "zone-boundary point k = (0, 1, 0)", "conduction_bottom_at": "zone-boundary point k = (0, 1, 0)", "valence_spin_splitting_meV": 0, "valence_spin_splitting_coefficient_α_eV_Å": 0, "conduction_spin_splitting_meV": 0, "conduction_spin_splitting_coefficient_α_eV_Å": 0}, "ground_state": {"method": "r²SCAN", "program": "dft", "energy_above_hull_meV_per_atom": 0, "magnetic_order": "none"}, "notes_on_the_results": {"notes": ["Without the coupling, neither edge is a threefold level that lies clear of the other bands, so no split-off energy is given.", "The remaining notes are on the crystal's structure and ground state.", "Learned potentials relaxed some other structures of this formula and put them higher, and DFT didn't calculate them, so one may still be lower."]}, "run_times": {"this_property": ["r²SCAN+SOC single point with band energies (14 atoms, 48 k-points, with a search for the band edges over many further k-points): 11 s on 16 vCPUs (AMD EPYC)."]}}